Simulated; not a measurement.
{"formula": "Ca2Ir2Al", "space_group": "Immm", "property": "Bader charges", "method": {"name": "r²SCAN, with Bader's analysis of the density", "program": "our DFT code", "known_error": "In our tests on over 100 crystals, our DFT code's and VASP's mean charges of an element differed by 0.01 e in the median, and by about 0.3 e at most, in perchlorates, where our DFT code's match a calculation with all the electrons."}, "notes": ["A Bader charge is not an oxidation state: in a salt it's usually smaller, and in an alloy it also counts how the atoms share the space.", "Our own script averages the atoms' charges, and gives any maximum of the density on a bond between two like atoms of a non-metal or metalloid to those atoms.", "Electrons between the atoms, as in an electride, count as an atom's unless the density has a maximum there.", "The values leave out spin–orbit coupling."], "structure": {"cell": {"a": 3.966, "b": 5.694, "c": 9.042}, "sites": [["Ca", "4i", 0, 0, 0.2961], ["Ir", "4g", 0, 0.2717, 0], ["Al", "2b", 0, 0.5, 0.5]], "relaxed_in": "r²SCAN", "starting_structure": "a calculated one from the Open Quantum Materials Database"}, "values": {"mean_charges_e": {"Ca": 1.35, "Ir": -2.17, "Al": 1.64}, "mean_basin_volumes_Å3": {"Ca": 13.5, "Ir": 32.5, "Al": 10.1}}, "ground_state": {"method": "r²SCAN", "program": "our DFT code", "energy_above_hull_meV_per_atom": 0, "magnetic_order": "none"}, "notes_on_the_results": {"notes": ["The remaining notes are on the crystal's structure and ground state.", "Spin–orbit coupling takes the ground state's density of states at the Fermi level from 0.33 to 0.42 per eV per atom."]}, "run_times": {"this_property": ["Our DFT code, r²SCAN single point with Bader charges (5 atoms, 960 k-points): 18 s on 4 vCPUs (AMD EPYC)."]}}